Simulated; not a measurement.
{"formula": "LaP2", "space_group": "Cc", "property": "surface energy and band edges", "of": {"face": "(1 1 0)", "terminations": ["half a plane of P, with 2 P at 0.53 Å beneath it as cut", "half a plane of P, with P at 0.46 Å and LaP at 0.65 Å beneath it as cut"]}, "method": {"name": "r²SCAN on a slab, with HSE06 for the band edges that are marked so", "program": "dft", "known_error": "In our tests on ten faces, ionisation energies were on average 0.4 eV off in HSE06 and 0.8 in r²SCAN, and up to 1.1 and 1.7 too low (MgO), and seven faces' affinities 0.3 and 0.4 eV off on average, and up to 0.9 and 1.2; the surface energy is untested."}, "notes": ["The cut leaves half of one plane on each side, and a face that ends in a whole plane can have very different values.", "The cut breaks 18.9 La–P (3.00 to 3.25 Å) and 1.4 P–P (2.18 to 2.30 Å) bonds per nm², for the two new faces together.", "The slab's two sides differ, so its energy and stress are their means, and any pair of numbers is in the order of the terminations.", "The slab is bare and stoichiometric. A learned potential (PET-OMat) chose its cut and starting positions, from which r²SCAN relaxed it, with its middle held. A reconstruction may have been missed."], "caution": "Some of these results are doubtful; see the notes after them.", "structure": {"cell": {"a": 12.598, "b": 14.034, "c": 8.881, "beta": 134.65}, "sites": [["La", "4a", 0, 0.0376, 0], ["La", "4a", 0.1036, 0.4572, 0.9107], ["La", "4a", 0.1766, 0.2279, 0.7529], ["La", "4a", 0.3802, 0.1919, 0.5569], ["P", "4a", 0.0639, 0.1332, 0.3556], ["P", "4a", 0.2046, 0.3794, 0.3185], ["P", "4a", 0.294, 0.1289, 0.1459], ["P", "4a", 0.3135, 0.0346, 0.9538], ["P", "4a", 0.3213, 0.3722, 0.6552], ["P", "4a", 0.3954, 0.3691, 0.105], ["P", "4a", 0.4619, 0.2443, 0.3068], ["P", "4a", 0.4652, 0.1152, 0.9607]], "relaxed_in": "r²SCAN", "starting_structure": "a measured one from the Crystallography Open Database", "slab": {"atoms": 144, "thickness_A": 22.7, "surface_cell": {"a": 9.43, "b": 15.72, "gamma": 86.0}}}, "values": {"mean_surface_energy_J_per_m2": 0.86, "ionisation_energy_eV": [4.84, 4.36], "electron_affinity_eV": [4.11, 3.63], "ionisation_energy_hse06_eV": [5.05, 4.55], "electron_affinity_hse06_eV": [4.03, 3.54], "mean_tensile_surface_stress_averaged_over_directions_N_per_m": 0.6, "outer_atoms_move_out_from_slab_middle_A": [{"P": -0.35}, {"P": -0.21}]}, "ground_state": {"method": "r²SCAN", "program": "dft", "energy_above_hull_meV_per_atom": 0, "magnetic_order": "none"}, "notes_on_the_results": {"notes": ["Relaxing forms new P–P bonds of 2.24 Å in place of severed ones.", "It moves P atoms by up to 1.0 Å, so the values are of a face that has rearranged, and may no longer end as it was cut.", "Another cut of this face, which the learned potential puts about as low or lower, wasn't calculated to the end or failed a check.", "The remaining notes are on the crystal's structure and ground state.", "At its size, the gap in r²SCAN is typically 20 to 40% too narrow, by our tests, and can be under half the real one."]}, "run_times": {"this_property": ["The learned potential PET-OMat, first guess at the structure, which DFT may not use (24 atoms): 8 s on 4 vCPUs (AMD EPYC).", "The learned potential PET-OMat, screening and relaxations of candidate slabs, 5 runs: from 61 s (at most 128 atoms, 1 face) to 4.6 min (at most 128 atoms, 12 faces) on 16 vCPUs, summing to 11 min.", "r²SCAN single point, 31 runs: from 20 s (48 atoms, 4 k-points, cell with vacuum) to 5.7 min (72 atoms, 42 k-points, cell with vacuum) on 16 vCPUs (AMD EPYC), summing to 79 min.", "r²SCAN single point, 5 runs (cell with vacuum): from 5.5 min (120 atoms, 30 k-points) to 9.9 min (144 atoms, 24 k-points) on 32 vCPUs (AMD EPYC), summing to 36 min.", "r²SCAN relaxation in a fixed cell, 10 runs (cell with vacuum): from 84 s (48 atoms, 9 k-points, 8 steps) to 9.0 min (96 atoms, 6 k-points, 14 steps) on 16 vCPUs (AMD EPYC), summing to 45 min.", "r²SCAN single point with band energies, 3 runs (cell with vacuum): from 3.2 min (72 atoms, 16 k-points, bands at 20 k-points) to 8.6 min (144 atoms, 6 k-points, bands at 14 k-points) on 16 vCPUs (AMD EPYC), summing to 20 min.", "r²SCAN single point with band energies, 2 runs (24 atoms, bands at 1 k-point): 39 s (3×3×3 k-mesh) and 55 s (36 k-points) on 4 vCPUs (AMD EPYC).", "r²SCAN single point with band energies (120 atoms, 30 k-points, bands at 14 k-points, cell with vacuum): 7.2 min on 32 vCPUs (AMD EPYC).", "HSE06 single point with band energies (24 atoms, 3×3×3 k-mesh, bands at 1 k-point): 44 s on 32 vCPUs (AMD EPYC).", "HSE06 single point, 2 runs (cell with vacuum): 63 min (72 atoms, 6 k-points) and 2.4 h (96 atoms, 4 k-points) on 32 vCPUs.", "HSE06 single point, 2 runs (48 atoms, cell with vacuum): 22 min (4 k-points) and 90 min (9 k-points) on 16 vCPUs (AMD EPYC).", "Together these used 204 vCPU-hours.", "These runs were for 8 cuts of its faces together."]}}